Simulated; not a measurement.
{"series": "adsorption of a growth species, as the reaction changes (crystal: AlN; face: (000-1)-2×2 with metal adatoms; cover: none)", "what_changes": "the reaction", "about": "These values are gathered from the members' own records, and the series may have further members that aren't given here. A pair of members is compared in the methods that have both. The methods disagree on it if two put it in opposite orders, each by more than any stated margin, and it's otherwise too close to tell if one is within that margin. Signs are counted likewise. A percentage is null where the mean size is within the margin. Agreement between methods doesn't show that they're right.", "quantities": [{"quantity": "the adsorption energy, in eV", "methods_and_checks": ["Plane-wave PAW DFT on slabs in the DFT code, with no zero-point terms. A learned potential proposed the structures, r²SCAN+rVV10 converged them, and any other method is a single point on those. This sort of step hasn't been checked against measurements. Where 17 of our saddles' energies from the gas were set against experiments, mostly for small molecules on silicon and metals, r²SCAN+rVV10 was off by 0.38 eV on average (70% of their mean size), and too low in 16. On the same structures the error was 0.30 eV (55%) in rev-vdW-DF2, 0.28 eV (51%) in RPBE. RPBE has no dispersion term, so can put a state that dispersion binds, as it does a large adsorbed molecule, far too high. The methods' agreement is therefore also counted without it."], "members": [{"member": "AlCH₃(g) → AlCH₃*", "r²SCAN+rVV10": -4.32, "HSE06-D3(BJ)": -4.39, "rev-vdW-DF2": -3.72, "RPBE": -3.35}, {"member": "GaCH₃(g) → GaCH₃*", "r²SCAN+rVV10": -2.61, "HSE06-D3(BJ)": -2.74, "rev-vdW-DF2": -2.26, "RPBE": -1.67, "ωB97M-V": -2.39}, {"member": "GaCl(g) → GaCl*", "note": "Its own record lists a doubt. It opens a bond of the surface's as it binds.", "r²SCAN+rVV10": -1.55, "HSE06-D3(BJ)": -1.68, "rev-vdW-DF2": -1.17, "RPBE": -0.68, "ωB97M-V": -1.4}, {"member": "GaH(g) → GaH*", "note": "Its own record lists a doubt. It opens a bond of the surface's as it binds.", "r²SCAN+rVV10": -2.43, "HSE06-D3(BJ)": -2.49, "rev-vdW-DF2": -2.07, "RPBE": -1.66, "ωB97M-V": -2.22}, {"member": "InCH₃(g) → InCH₃*", "note": "Its value was withheld."}], "agreement": {"margin": 0.03, "all methods but RPBE": {"on_each_member's_sign": {"agree": 4, "disagree": 0}, "on_each_pair's_order": {"agree": 6, "disagree": 0}}, "all methods": {"on_each_member's_sign": {"agree": 4, "disagree": 0}, "on_each_pair's_order": {"agree": 5, "disagree": 0, "too_close_to_tell": 1}}, "HSE06-D3(BJ) against r²SCAN+rVV10": {"on_each_member's_sign": {"agree": 4, "disagree": 0}, "on_each_pair's_order": {"agree": 6, "disagree": 0}, "mean_difference": -0.0975, "mean_absolute_difference_as_percent_of_the_mean_size": 3.6, "mean_absolute_difference_in_changes_between_members_as_percent_of_their_mean_size": 3.2}, "rev-vdW-DF2 against r²SCAN+rVV10": {"on_each_member's_sign": {"agree": 4, "disagree": 0}, "on_each_pair's_order": {"agree": 6, "disagree": 0}, "mean_difference": 0.423, "mean_absolute_difference_as_percent_of_the_mean_size": 15.5, "mean_absolute_difference_in_changes_between_members_as_percent_of_their_mean_size": 9.1}, "ωB97M-V against r²SCAN+rVV10": {"on_each_member's_sign": {"agree": 3, "disagree": 0}, "on_each_pair's_order": {"agree": 3, "disagree": 0}, "mean_difference": 0.193, "mean_absolute_difference_as_percent_of_the_mean_size": 8.8, "mean_absolute_difference_in_changes_between_members_as_percent_of_their_mean_size": 6.6}, "RPBE against r²SCAN+rVV10": {"on_each_member's_sign": {"agree": 4, "disagree": 0}, "on_each_pair's_order": {"agree": 5, "disagree": 0, "too_close_to_tell": 1}, "mean_difference": 0.888, "mean_absolute_difference_as_percent_of_the_mean_size": 32.5, "mean_absolute_difference_in_changes_between_members_as_percent_of_their_mean_size": 7.9}}}]}